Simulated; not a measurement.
{"material": "CrB on GaN(10-10)", "family": "contacts to nitride semiconductors", "design": {"semiconductor": "GaN", "face": "(10-10)", "contact": "CrB"}, "name": "CrB on GaN(10-10)", "semiconductor": "GaN", "semiconductor_face": "(10-10)", "contact": "CrB", "contact_structure": "relaxed from COD 9008948", "contact_space_group": "Cmcm", "spin": "none, so any magnetic order is left out", "terminating_element": null, "segregated_element": null, "method": "Periodic cells of alternating semiconductor and contact, each with two interfaces and its own orientation of the contact, which takes the strain. The learned potential PET-MAD chose each cell's endings and arrangement. Our DFT code then relaxed all but the semiconductor's middle in r²SCAN (PAW, 480 eV). A barrier joins r²SCAN's Fermi level to the bulk's HSE06 band edges through the electrostatic potential in that middle, with spin–orbit coupling in the valence edge. It and the interface energy are means of the cell's two interfaces. The interface energy is against the bulk semiconductor and the strained contact, whose strain energy is the learned potential's, at the chemical potentials given, which are in the middle of any range that is left free, and against the pure element for any added atoms. That with no reservoir has each cell at the potentials that favour it least, of those that the two crystals allow. A relaxation has settled once its forces are under 0.12 eV/Å and the next step promises under 0.03 eV, or once they are under 0.35 eV/Å and two steps have gained under 0.03 eV.", "check_against_measurements": {"summary": "This method failed its comparison with measurements on such contacts. Against published electron barriers of 13 contacts on GaN and AlN, it was 1.16 eV off (root mean square), though studies of n-type and p-type layers differ by more than that among themselves. Within one study, the difference between two contacts was 1.00 eV off, which is worse than the 0.42 eV of predicting none. AlGaN₂, BN, most compounds and interface energies are unchecked. That comparison came before the search was made to favour stoichiometric faces, and a rerun of most of its cases was still worse than predicting none. The calculated gaps of GaN and AlN are 3.15 and 5.61 eV, against a measured 3.43 (Liu et al., MRS Proceedings) and 6.02 (Physical Review B 82, 075208, 2010). So these values are this method's, and aren't known to be a real contact's.", "properties": {}}, "notes": ["every interface is clean and at 0 K; the search lets the outer 3 to 4 Å of each crystal mix, which for a reactive metal can take up most or all of the contact, as that may be only 11 Å thick", "the search is short and can miss the lowest arrangement, and the barriers have no image lowering or band bending", "the k-mesh is shifted to leave out the zone's centre, so states at a band's very edge aren't sampled; a negative barrier means that the Fermi level lies in the band, and its size is rough", "VASP supplied the band edges' small steps from the k-mesh to the true extrema, and the spin–orbit shift", "in choosing the cells, any more or less N than a stoichiometric face has was priced at whichever end of the semiconductor's range of chemical potentials favours it least"], "caution": "Some of these results are doubtful; see the notes after them.", "electron_barrier_eV": 0.45, "hole_barrier_eV": 2.7, "hse06_band_gap_eV": 3.15, "interface_energy_J_per_m2": 3.02, "interface_energy_with_no_reservoir_J_per_m2": 3.16, "values_are": "means over the cells", "cells_without_a_result": 0, "barrier_standard_error_eV": 0.19, "barrier_standard_error_is": "from the difference between a cell's two interfaces", "chemical_potentials_against_the_elements_eV": {"Ga": -0.65, "N": -0.65, "Cr": -0.54, "B": -0.54}, "cells": [{"contact_face": "(111)", "contact_strains_percent": [2.5, -2.3], "area_angstrom2": 66.2, "formula": "B56Cr56Ga56N56", "electron_barrier_eV": 0.37, "hole_barrier_eV": 2.78, "interface_energy_J_per_m2": 3.03, "rough_electron_barriers_at_the_semiconductors_upper_and_lower_faces_from_the_field_in_its_middle_eV": [0.64, 0.1], "k_mesh": [4, 4, 1], "largest_force_eV_per_angstrom": 0.054, "relaxation_settled": true, "thickest_mixed_layer_angstrom": 0.0, "contact_atoms": 112, "contact_atoms_over_3.6_angstrom_from_the_semiconductors": 73, "structure_from_the_learned_potential": {"lattice_angstrom": [[6.377, 5.194, 0.0], [-6.377, 5.194, 0.0], [-4.181, 0.234, 33.889]], "species": ["B", "B", "B", "B", "Cr", "Cr", "Cr", "Cr", "Cr", "Cr", "Cr", "Cr", "B", "B", "B", "B", "B", "B", "B", "Cr", "B", "Cr", "Cr", "Cr", "Cr", "Cr", "Cr", "Cr", "B", "B", "B", "B", "B", "N", "N", "Ga", "Ga", "N", "Ga", "Ga", "N", "Ga", "Ga", "Ga", "N", "N", "N", "N", "Ga", "N", "N", "Ga", "N", "Ga", "N", "Ga", "Ga", "Ga", "N", "Ga", "N", "Ga", "N", "Ga", "N", "Ga", "N", "Ga", "N", "Ga", "N", "Ga", "N", "Ga", "N", "Ga", "N", "Ga", "N", "Ga", "N", "Ga", "N", "Ga", "N", "Ga", "N", "Ga", "N", "Ga", "N", "Ga", "N", "Ga", "N", "Ga", "N", "Ga", "N", "Ga", "N", "Ga", "N", "Ga", "N", "Ga", "N", "Ga", "N", "Ga", "N", "Ga", "N", "Ga", "N", "Ga", "N", "Ga", "N", "Ga", "N", "Ga", "Ga", "Ga", "Ga", "N", "N", "N", "N", "Ga", "N", "N", "N", "N", "Ga", "Ga", "Ga", "N", "Ga", "Ga", "Ga", "Ga", "N", "N", "N", "B", "B", "B", "Cr", "Cr", "Cr", "Cr", "Cr", "Cr", "B", "Cr", "Cr", "B", "B", "B", "B", "B", "B", "B", "Cr", "Cr", "Cr", "Cr", "Cr", "Cr", "Cr", "Cr", "B", "B", "B", "B", "B", "B", "B", "B", "Cr", "Cr", "Cr", "Cr", "Cr", "Cr", "Cr", "Cr", "B", "B", "B", "B", "B", "B", "B", "B", "Cr", "Cr", "Cr", "Cr", "Cr", "Cr", "Cr", "Cr", "B", "B", "B", "B", "B", "B", "B", "B", "Cr", "Cr", "Cr", "Cr", "Cr", "Cr", "Cr", "Cr", "B", "B", "B", "B"], "cartesian_positions_angstrom": [[-5.317, 5.49, -13.456], [2.678, 4.205, -13.438], [-0.53, 6.78, -13.44], [-2.11, 2.905, -13.435], [-4.082, 3.716, -13.298], [-0.881, 1.13, -13.263], [-2.471, 7.61, -13.254], [0.712, 5.018, -13.246], [-0.218, 8.89, -12.875], [1.396, 2.439, -12.862], [3.005, 6.341, -12.828], [-1.835, 5.023, -12.814], [1.031, 7.128, -12.721], [-3.777, 5.815, -12.698], [4.234, 4.549, -12.681], [-0.582, 3.282, -12.68], [-0.175, 2.102, -11.447], [-3.436, 4.576, -11.441], [1.404, 5.989, -11.406], [2.579, 4.236, -11.362], [-1.828, 8.51, -11.323], [-5.452, 5.402, -11.323], [-2.184, 2.785, -11.324], [-0.627, 6.673, -11.312], [1.7, 8.045, -11.012], [-3.181, 6.763, -10.965], [0.091, 4.276, -10.943], [4.921, 5.452, -10.9], [-0.247, 8.845, -10.783], [1.382, 2.574, -10.716], [2.877, 6.264, -10.502], [-1.862, 5.82, -9.652], [-4.507, 6.05, -9.522], [3.364, 5.284, -9.502], [-0.49, 5.646, -9.306], [3.162, 3.225, -9.224], [-0.417, 2.491, -9.207], [0.499, 0.683, -9.13], [-3.219, 3.104, -9.136], [0.398, 7.637, -9.085], [-3.159, 5.773, -8.991], [-0.05, 5.13, -7.416], [3.207, 5.25, -7.424], [0.056, 10.321, -7.398], [-0.046, 3.2, -7.401], [-0.004, 8.366, -7.37], [3.184, 3.284, -7.346], [-3.189, 3.275, -7.244], [-3.179, 5.223, -7.127], [1.578, 5.824, -6.556], [4.812, 5.82, -6.526], [1.564, 2.596, -6.466], [-1.547, 5.844, -6.393], [-1.602, 7.788, -6.438], [-4.81, 5.839, -6.383], [-1.58, 2.576, -6.398], [1.583, 7.768, -6.391], [1.594, 5.191, -4.612], [1.59, 3.241, -4.634], [-1.581, 5.19, -4.552], [-1.593, 3.234, -4.593], [4.785, 5.195, -4.606], [-1.595, 8.438, -4.62], [-4.792, 5.194, -4.55], [1.59, 8.428, -4.593], [0.0, 2.599, -3.682], [0.0, 0.642, -3.682], [-3.188, 2.599, -3.682], [3.188, 5.836, -3.682], [3.188, 2.599, -3.682], [-3.188, 5.836, -3.682], [0.0, 7.792, -3.682], [0.0, 5.836, -3.682], [3.188, 5.196, -1.841], [3.188, 3.239, -1.841], [0.0, 5.196, -1.841], [0.0, 3.239, -1.841], [0.0, 0.002, -1.841], [0.0, 8.433, -1.841], [-3.188, 5.196, -1.841], [-3.188, 3.239, -1.841], [1.594, 2.599, -0.92], [-4.783, 5.836, -0.92], [-1.594, 2.599, -0.92], [4.783, 5.836, -0.92], [-1.594, 7.792, -0.92], [-1.594, 5.836, -0.92], [1.594, 7.792, -0.92], [1.594, 5.836, -0.92], [4.783, 5.196, 0.92], [-1.594, 8.433, 0.92], [1.594, 5.196, 0.92], [1.594, 3.239, 0.92], [-4.783, 5.196, 0.92], [1.594, 8.433, 0.92], [-1.594, 5.196, 0.92], [-1.594, 3.239, 0.92], [3.188, 2.599, 1.841], [-3.188, 5.836, 1.841], [0.0, 2.599, 1.841], [0.0, 0.642, 1.841], [0.0, 7.792, 1.841], [0.0, 5.836, 1.841], [-3.188, 2.599, 1.841], [3.188, 5.836, 1.841], [0.0, 0.002, 3.682], [0.0, 8.433, 3.682], [3.188, 5.196, 3.682], [3.188, 3.239, 3.682], [-3.188, 5.196, 3.682], [-3.188, 3.239, 3.682], [0.0, 5.196, 3.682], [0.0, 3.239, 3.682], [-1.594, 7.803, 4.613], [-1.591, 5.848, 4.601], [1.595, 2.601, 4.599], [-4.782, 5.844, 4.587], [1.579, 7.789, 4.568], [1.591, 5.834, 4.602], [-1.587, 2.596, 4.579], [4.794, 5.828, 4.624], [-4.779, 5.194, 6.397], [1.566, 5.172, 6.417], [-1.587, 5.22, 6.419], [4.851, 5.171, 6.447], [1.538, 8.433, 6.401], [-1.613, 3.261, 6.434], [1.595, 3.238, 6.466], [-1.598, 8.417, 6.524], [3.153, 7.734, 7.205], [3.204, 5.787, 7.265], [-3.195, 5.821, 7.333], [0.054, 0.731, 7.348], [0.011, 5.813, 7.395], [-0.031, 2.71, 7.38], [-0.008, 7.774, 7.426], [-3.216, 7.784, 7.434], [-3.516, 3.028, 9.004], [3.288, 5.285, 9.052], [-3.102, 4.973, 9.068], [0.532, 0.737, 9.195], [-0.227, 5.22, 9.273], [0.02, 3.249, 9.285], [2.982, 3.285, 9.327], [0.231, 8.285, 9.329], [1.593, 8.069, 9.586], [-2.984, 7.5, 10.361], [4.894, 6.056, 10.512], [1.373, 3.066, 10.648], [3.052, 7.046, 10.752], [-0.249, 9.484, 10.83], [-1.919, 5.736, 10.954], [-1.096, 3.11, 11.039], [0.448, 7.072, 11.121], [1.711, 5.292, 11.167], [-4.275, 5.841, 11.196], [3.669, 4.364, 11.214], [-1.559, 7.759, 11.287], [0.051, 1.293, 11.279], [-3.096, 3.988, 11.319], [2.0, 4.023, 12.47], [-2.754, 2.739, 12.52], [-5.924, 5.313, 12.523], [-1.147, 6.628, 12.576], [0.089, 4.839, 12.617], [1.682, 8.753, 12.647], [4.85, 6.146, 12.677], [-3.129, 7.446, 12.724], [2.336, 6.158, 13.061], [0.748, 2.273, 13.08], [-0.844, 8.75, 13.102], [-2.426, 4.864, 13.138], [-1.195, 3.08, 13.238], [0.401, 6.979, 13.263], [3.559, 4.376, 13.28], [-4.407, 5.674, 13.295], [-0.85, 1.858, 14.498], [0.738, 5.737, 14.485], [-4.049, 4.433, 14.513], [-2.45, 8.347, 14.52], [1.968, 3.979, 14.663], [-2.804, 2.672, 14.671], [-1.211, 6.577, 14.693], [-6.004, 5.279, 14.678], [4.248, 5.285, 15.083], [-0.536, 3.985, 15.07], [1.063, 7.876, 15.08], [-3.722, 6.579, 15.092], [0.698, 2.21, 15.232], [2.288, 6.099, 15.227], [-2.496, 4.799, 15.261], [-0.894, 8.703, 15.247], [1.051, 0.983, 16.494], [2.645, 4.878, 16.482], [-2.134, 3.578, 16.493], [-0.537, 7.478, 16.498], [-2.498, 8.298, 16.65], [-0.903, 1.808, 16.644], [0.692, 5.703, 16.644], [-4.093, 4.402, 16.659], [-0.224, 9.602, 17.069], [1.368, 3.106, 17.063], [2.962, 7.002, 17.065], [-1.82, 5.707, 17.077], [-3.78, 6.524, 17.232], [4.195, 5.232, 17.22], [-0.585, 3.932, 17.221], [1.009, 7.826, 17.227], [-3.42, 5.304, 18.488], [4.555, 4.008, 18.465], [-0.235, 2.706, 18.476], [1.36, 6.6, 18.478], [-0.593, 7.429, 18.638], [0.994, 0.929, 18.641], [2.594, 4.823, 18.62], [-2.186, 3.531, 18.634], [1.682, 8.729, 19.05], [-3.105, 7.428, 19.042], [4.863, 6.135, 19.043], [0.09, 4.829, 19.044], [-1.864, 5.665, 19.22], [-0.271, 9.564, 19.217], [1.315, 3.05, 19.2], [2.909, 6.957, 19.205]]}, "structure_relaxed_in_r2scan": {"lattice_angstrom": [[6.377, 5.194, 0.0], [-6.377, 5.194, 0.0], [-4.15, 0.248, 33.922]], "species": ["B", "B", "B", "B", "Cr", "Cr", "Cr", "Cr", "Cr", "Cr", "Cr", "Cr", "B", "B", "B", "B", "B", "B", "B", "Cr", "B", "Cr", "Cr", "Cr", "Cr", "Cr", "Cr", "Cr", "B", "B", "B", "B", "B", "N", "N", "Ga", "Ga", "N", "Ga", "Ga", "N", "Ga", "Ga", "Ga", "N", "N", "N", "N", "Ga", "N", "N", "Ga", "N", "Ga", "N", "Ga", "Ga", "Ga", "N", "Ga", "N", "Ga", "N", "Ga", "N", "Ga", "N", "Ga", "N", "Ga", "N", "Ga", "N", "Ga", "N", "Ga", "N", "Ga", "N", "Ga", "N", "Ga", "N", "Ga", "N", "Ga", "N", "Ga", "N", "Ga", "N", "Ga", "N", "Ga", "N", "Ga", "N", "Ga", "N", "Ga", "N", "Ga", "N", "Ga", "N", "Ga", "N", "Ga", "N", "Ga", "N", "Ga", "N", "Ga", "N", "Ga", "N", "Ga", "N", "Ga", "N", "Ga", "Ga", "Ga", "Ga", "N", "N", "N", "N", "Ga", "N", "N", "N", "N", "Ga", "Ga", "Ga", "N", "Ga", "Ga", "Ga", "Ga", "N", "N", "N", "B", "B", "B", "Cr", "Cr", "Cr", "Cr", "Cr", "Cr", "B", "Cr", "Cr", "B", "B", "B", "B", "B", "B", "B", "Cr", "Cr", "Cr", "Cr", "Cr", "Cr", "Cr", "Cr", "B", "B", "B", "B", "B", "B", "B", "B", "Cr", "Cr", "Cr", "Cr", "Cr", "Cr", "Cr", "Cr", "B", "B", "B", "B", "B", "B", "B", "B", "Cr", "Cr", "Cr", "Cr", "Cr", "Cr", "Cr", "Cr", "B", "B", "B", "B", "B", "B", "B", "B", "Cr", "Cr", "Cr", "Cr", "Cr", "Cr", "Cr", "Cr", "B", "B", "B", "B"], "cartesian_positions_angstrom": [[-5.341, 5.493, -13.475], [2.657, 4.198, -13.47], [-0.549, 6.775, -13.471], [-2.14, 2.908, -13.467], [-4.114, 3.716, -13.325], [-0.926, 1.14, -13.288], [-2.495, 7.595, -13.285], [0.688, 5.016, -13.268], [-0.234, 8.881, -12.881], [1.363, 2.447, -12.897], [2.97, 6.344, -12.886], [-1.86, 5.027, -12.834], [1.009, 7.116, -12.738], [-3.798, 5.833, -12.713], [4.2, 4.542, -12.71], [-0.611, 3.279, -12.702], [-0.229, 2.071, -11.466], [-3.468, 4.574, -11.491], [1.378, 5.979, -11.419], [2.544, 4.226, -11.378], [-1.844, 8.493, -11.37], [-5.477, 5.443, -11.363], [-2.227, 2.778, -11.351], [-0.631, 6.688, -11.361], [1.674, 8.043, -11.031], [-3.211, 6.765, -10.944], [0.077, 4.244, -10.973], [4.864, 5.42, -10.952], [-0.284, 8.861, -10.786], [1.335, 2.541, -10.744], [2.843, 6.249, -10.496], [-1.831, 5.784, -9.69], [-4.505, 5.989, -9.527], [3.334, 5.278, -9.489], [-0.475, 5.719, -9.274], [3.227, 3.213, -9.259], [-0.416, 2.52, -9.244], [0.539, 0.739, -9.042], [-3.209, 3.257, -9.184], [0.392, 7.675, -9.103], [-3.146, 5.551, -9.037], [-0.051, 5.15, -7.426], [3.213, 5.25, -7.452], [0.066, 10.343, -7.375], [-0.041, 3.225, -7.378], [0.001, 8.396, -7.344], [3.192, 3.278, -7.347], [-3.186, 3.282, -7.233], [-3.172, 5.23, -7.127], [1.585, 5.83, -6.54], [4.81, 5.83, -6.506], [1.567, 2.608, -6.48], [-1.546, 5.858, -6.377], [-1.597, 7.799, -6.44], [-4.793, 5.854, -6.356], [-1.582, 2.591, -6.416], [1.595, 7.779, -6.408], [1.595, 5.192, -4.635], [1.592, 3.244, -4.62], [-1.58, 5.188, -4.564], [-1.592, 3.233, -4.58], [4.782, 5.198, -4.623], [-1.595, 8.442, -4.601], [-4.79, 5.191, -4.556], [1.59, 8.426, -4.581], [0.0, 2.599, -3.682], [0.0, 0.642, -3.682], [-3.188, 2.599, -3.682], [3.188, 5.836, -3.682], [3.188, 2.599, -3.682], [-3.188, 5.836, -3.682], [0.0, 7.792, -3.682], [0.0, 5.836, -3.682], [3.188, 5.196, -1.841], [3.188, 3.239, -1.841], [0.0, 5.196, -1.841], [0.0, 3.239, -1.841], [0.0, 0.002, -1.841], [0.0, 8.433, -1.841], [-3.188, 5.196, -1.841], [-3.188, 3.239, -1.841], [1.594, 2.599, -0.92], [-4.783, 5.836, -0.92], [-1.594, 2.599, -0.92], [4.783, 5.836, -0.92], [-1.594, 7.792, -0.92], [-1.594, 5.836, -0.92], [1.594, 7.792, -0.92], [1.594, 5.836, -0.92], [4.783, 5.196, 0.92], [-1.594, 8.433, 0.92], [1.594, 5.196, 0.92], [1.594, 3.239, 0.92], [-4.783, 5.196, 0.92], [1.594, 8.433, 0.92], [-1.594, 5.196, 0.92], [-1.594, 3.239, 0.92], [3.188, 2.599, 1.841], [-3.188, 5.836, 1.841], [0.0, 2.599, 1.841], [0.0, 0.642, 1.841], [0.0, 7.792, 1.841], [0.0, 5.836, 1.841], [-3.188, 2.599, 1.841], [3.188, 5.836, 1.841], [0.0, 0.002, 3.682], [0.0, 8.433, 3.682], [3.188, 5.196, 3.682], [3.188, 3.239, 3.682], [-3.188, 5.196, 3.682], [-3.188, 3.239, 3.682], [0.0, 5.196, 3.682], [0.0, 3.239, 3.682], [-1.593, 7.802, 4.633], [-1.589, 5.848, 4.587], [1.593, 2.601, 4.614], [-4.784, 5.846, 4.564], [1.577, 7.787, 4.582], [1.592, 5.834, 4.583], [-1.587, 2.596, 4.602], [4.795, 5.829, 4.608], [-4.784, 5.201, 6.39], [1.565, 5.179, 6.421], [-1.58, 5.223, 6.43], [4.845, 5.179, 6.455], [1.527, 8.441, 6.394], [-1.617, 3.262, 6.435], [1.585, 3.245, 6.453], [-1.596, 8.425, 6.516], [3.14, 7.742, 7.223], [3.201, 5.802, 7.245], [-3.202, 5.843, 7.282], [0.05, 0.734, 7.332], [0.014, 5.819, 7.382], [-0.031, 2.71, 7.412], [-0.007, 7.768, 7.447], [-3.223, 7.793, 7.43], [-3.527, 3.062, 8.997], [3.262, 5.322, 9.066], [-3.093, 5.014, 9.05], [0.53, 0.639, 9.19], [-0.212, 5.21, 9.318], [0.007, 3.257, 9.29], [2.978, 3.274, 9.294], [0.237, 8.24, 9.341], [1.603, 8.129, 9.636], [-2.954, 7.493, 10.318], [4.912, 6.08, 10.504], [1.382, 3.04, 10.627], [3.055, 7.025, 10.756], [-0.278, 9.486, 10.831], [-1.93, 5.734, 10.936], [-1.041, 3.05, 11.1], [0.458, 7.014, 11.081], [1.686, 5.278, 11.15], [-4.275, 5.813, 11.183], [3.691, 4.338, 11.189], [-1.545, 7.749, 11.268], [0.073, 1.279, 11.262], [-3.06, 3.956, 11.309], [2.01, 4.021, 12.453], [-2.737, 2.716, 12.512], [-5.917, 5.292, 12.518], [-1.138, 6.624, 12.558], [0.092, 4.844, 12.631], [1.702, 8.74, 12.642], [4.867, 6.138, 12.684], [-3.123, 7.44, 12.726], [2.356, 6.149, 13.066], [0.767, 2.249, 13.072], [-0.827, 8.731, 13.092], [-2.402, 4.844, 13.132], [-1.185, 3.07, 13.252], [0.41, 6.971, 13.243], [3.564, 4.37, 13.267], [-4.391, 5.667, 13.275], [-0.842, 1.845, 14.504], [0.746, 5.739, 14.489], [-4.035, 4.434, 14.505], [-2.444, 8.348, 14.516], [1.976, 3.98, 14.651], [-2.796, 2.666, 14.674], [-1.197, 6.571, 14.69], [-5.985, 5.273, 14.67], [4.257, 5.282, 15.082], [-0.526, 3.98, 15.064], [1.074, 7.878, 15.065], [-3.712, 6.581, 15.075], [0.708, 2.206, 15.233], [2.295, 6.097, 15.235], [-2.489, 4.796, 15.261], [-0.887, 8.699, 15.243], [1.058, 0.988, 16.491], [2.647, 4.877, 16.487], [-2.129, 3.58, 16.494], [-0.534, 7.48, 16.495], [-2.492, 8.304, 16.653], [-0.895, 1.815, 16.654], [0.695, 5.71, 16.645], [-4.092, 4.406, 16.656], [-0.215, 9.6, 17.066], [1.38, 3.106, 17.066], [2.97, 7.0, 17.059], [-1.81, 5.701, 17.071], [-3.771, 6.523, 17.229], [4.2, 5.231, 17.224], [-0.574, 3.934, 17.223], [1.016, 7.83, 17.225], [-3.416, 5.307, 18.485], [4.56, 4.016, 18.465], [-0.225, 2.711, 18.479], [1.366, 6.609, 18.474], [-0.591, 7.429, 18.647], [0.994, 0.927, 18.646], [2.6, 4.83, 18.633], [-2.179, 3.531, 18.642], [1.68, 8.739, 19.052], [-3.101, 7.428, 19.04], [4.862, 6.142, 19.046], [0.097, 4.831, 19.054], [-1.86, 5.661, 19.219], [-0.269, 9.574, 19.218], [1.327, 3.056, 19.204], [2.91, 6.965, 19.21]]}}, {"contact_face": "(111)", "contact_strains_percent": [2.5, -2.4], "area_angstrom2": 33.1, "formula": "B30Cr28Ga30N30", "electron_barrier_eV": 0.53, "hole_barrier_eV": 2.62, "interface_energy_J_per_m2": 3.01, "rough_electron_barriers_at_the_semiconductors_upper_and_lower_faces_from_the_field_in_its_middle_eV": [0.04, 1.03], "k_mesh": [6, 4, 1], "largest_force_eV_per_angstrom": 0.024, "relaxation_settled": true, "thickest_mixed_layer_angstrom": 0.0, "contact_atoms": 58, "contact_atoms_over_3.6_angstrom_from_the_semiconductors": 37, "structure_from_the_learned_potential": {"lattice_angstrom": [[0.0, 5.194, 0.0], [-6.377, 0.0, 0.0], [-2.366, -2.239, 35.498]], "species": ["B", "B", "Cr", "Cr", "Cr", "Cr", "B", "B", "B", "Cr", "Cr", "B", "Cr", "Cr", "B", "B", "B", "B", "N", "Ga", "Ga", "N", "N", "Ga", "N", "Ga", "Ga", "N", "Ga", "N", "N", "N", "Ga", "Ga", "Ga", "N", "Ga", "N", "Ga", "N", "Ga", "N", "Ga", "N", "Ga", "N", "Ga", "N", "Ga", "N", "Ga", "N", "Ga", "N", "Ga", "N", "Ga", "N", "Ga", "N", "Ga", "N", "Ga", "N", "Ga", "N", "Ga", "Ga", "N", "N", "N", "N", "Ga", "Ga", "Ga", "Ga", "N", "N", "B", "B", "Cr", "Cr", "Cr", "Cr", "B", "B", "B", "B", "Cr", "Cr", "Cr", "Cr", "B", "B", "B", "B", "Cr", "Cr", "Cr", "Cr", "B", "B", "B", "B", "Cr", "Cr", "Cr", "Cr", "B", "B", "B", "B", "Cr", "Cr", "Cr", "Cr", "B", "B"], "cartesian_positions_angstrom": [[-2.791, 1.245, -15.074], [-5.967, 3.854, -15.069], [-4.745, 0.427, -14.92], [-1.554, 3.045, -14.908], [-4.059, 3.021, -14.519], [-0.876, 0.418, -14.472], [-2.855, 4.801, -14.332], [-6.022, 2.205, -14.334], [-0.914, 2.111, -13.091], [-2.869, 1.339, -13.029], [-5.995, 3.956, -12.968], [-4.041, 4.746, -12.91], [-2.097, 3.886, -12.587], [-5.331, 1.343, -12.55], [-4.043, 3.058, -12.423], [-0.926, 0.524, -12.277], [-0.625, 2.664, -11.475], [-5.224, 2.831, -11.174], [-1.502, 3.169, -10.294], [-4.861, 0.146, -10.248], [-1.591, 5.213, -10.214], [-4.809, 3.353, -9.89], [-3.191, 0.624, -9.285], [-3.143, 2.573, -9.27], [-0.06, 0.638, -9.155], [-0.009, 2.571, -9.031], [-3.189, 5.184, -7.404], [-3.149, 3.222, -7.417], [-0.014, 5.188, -7.324], [-0.021, 3.244, -7.27], [-4.771, 0.636, -6.463], [-1.619, 0.634, -6.439], [-4.749, 2.595, -6.44], [-1.617, 2.584, -6.398], [-4.778, 0.004, -4.602], [-4.775, 3.238, -4.612], [-1.6, -0.0, -4.591], [-1.6, 3.24, -4.586], [0.0, 2.599, -3.682], [0.0, 0.642, -3.682], [-3.188, 2.599, -3.682], [-3.188, 0.642, -3.682], [-3.188, 0.002, -1.841], [-3.188, 3.239, -1.841], [0.0, 0.002, -1.841], [0.0, 3.239, -1.841], [-4.783, 2.599, -0.92], [-4.783, 0.642, -0.92], [-1.594, 2.599, -0.92], [-1.594, 0.642, -0.92], [-1.594, 0.002, 0.92], [-1.594, 3.239, 0.92], [-4.783, 0.002, 0.92], [-4.783, 3.239, 0.92], [-3.188, 2.599, 1.841], [-3.188, 0.642, 1.841], [0.0, 2.599, 1.841], [0.0, 0.642, 1.841], [0.0, 0.002, 3.682], [0.0, 3.239, 3.682], [-3.188, 0.002, 3.682], [-3.188, 3.239, 3.682], [-1.601, 2.599, 4.612], [-1.578, 0.641, 4.604], [-4.788, 2.604, 4.592], [-4.784, 0.653, 4.574], [-4.762, 5.19, 6.358], [-1.548, 5.179, 6.407], [-4.836, 3.25, 6.477], [-1.631, 3.24, 6.539], [-3.146, 0.717, 7.166], [-6.321, 0.608, 7.337], [-3.271, 2.65, 7.419], [-0.039, 2.569, 7.43], [-3.218, 0.389, 8.975], [-6.044, 5.173, 9.114], [-0.013, 2.789, 9.376], [-3.783, 2.498, 9.395], [-5.11, 2.441, 10.051], [-1.874, 5.017, 10.511], [-3.838, 4.159, 10.712], [-0.726, 1.617, 10.78], [-6.378, 4.062, 11.151], [-3.113, 1.614, 11.158], [-5.149, 0.76, 11.166], [-1.96, 3.424, 11.234], [-6.357, 0.674, 12.482], [-3.19, 3.298, 12.517], [-5.142, 2.459, 12.602], [-1.961, 5.067, 12.674], [-4.468, 5.052, 13.038], [-1.272, 2.449, 13.071], [-0.046, 4.235, 13.251], [-3.234, 1.647, 13.249], [-4.488, 1.57, 14.467], [-1.289, 4.16, 14.486], [-3.247, 3.344, 14.65], [-0.06, 0.749, 14.64], [-5.749, 3.33, 15.045], [-2.569, 0.736, 15.056], [-4.528, 5.115, 15.199], [-1.336, 2.517, 15.213], [-5.763, 5.038, 16.457], [-2.575, 2.441, 16.464], [-4.534, 1.624, 16.618], [-1.345, 4.223, 16.622], [-0.665, 1.616, 17.033], [-3.854, 4.215, 17.034], [-5.813, 3.398, 17.191], [-2.625, 0.8, 17.194], [-0.676, 3.326, 18.447], [-3.862, 0.725, 18.445], [-5.819, 5.105, 18.6], [-2.637, 2.507, 18.598], [-1.952, 5.095, 19.018], [-5.14, 2.495, 19.015], [-0.729, 1.686, 19.167], [-3.908, 4.275, 19.182]]}, "structure_relaxed_in_r2scan": {"lattice_angstrom": [[0.0, 5.194, 0.0], [-6.377, 0.0, 0.0], [-2.228, -2.242, 35.53]], "species": ["B", "B", "Cr", "Cr", "Cr", "Cr", "B", "B", "B", "Cr", "Cr", "B", "Cr", "Cr", "B", "B", "B", "B", "N", "Ga", "Ga", "N", "N", "Ga", "N", "Ga", "Ga", "N", "Ga", "N", "N", "N", "Ga", "Ga", "Ga", "N", "Ga", "N", "Ga", "N", "Ga", "N", "Ga", "N", "Ga", "N", "Ga", "N", "Ga", "N", "Ga", "N", "Ga", "N", "Ga", "N", "Ga", "N", "Ga", "N", "Ga", "N", "Ga", "N", "Ga", "N", "Ga", "Ga", "N", "N", "N", "N", "Ga", "Ga", "Ga", "Ga", "N", "N", "B", "B", "Cr", "Cr", "Cr", "Cr", "B", "B", "B", "B", "Cr", "Cr", "Cr", "Cr", "B", "B", "B", "B", "Cr", "Cr", "Cr", "Cr", "B", "B", "B", "B", "Cr", "Cr", "Cr", "Cr", "B", "B", "B", "B", "Cr", "Cr", "Cr", "Cr", "B", "B"], "cartesian_positions_angstrom": [[-2.896, 1.254, -15.124], [-6.074, 3.842, -15.113], [-4.861, 0.426, -14.96], [-1.652, 3.049, -14.94], [-4.17, 3.022, -14.571], [-0.967, 0.429, -14.525], [-2.969, 4.813, -14.394], [-6.136, 2.204, -14.351], [-1.007, 2.087, -13.047], [-2.972, 1.309, -13.071], [-6.09, 3.935, -12.974], [-4.144, 4.737, -12.966], [-2.222, 3.888, -12.706], [-5.431, 1.303, -12.564], [-4.145, 3.041, -12.49], [-1.048, 0.448, -12.346], [-0.687, 2.828, -11.462], [-5.277, 2.884, -11.224], [-1.485, 3.192, -10.212], [-4.857, 0.176, -10.29], [-1.577, 5.229, -10.243], [-4.826, 3.355, -9.912], [-3.184, 0.648, -9.286], [-3.154, 2.593, -9.284], [-0.051, 0.659, -9.152], [-0.004, 2.588, -9.019], [-3.186, 5.202, -7.43], [-3.154, 3.239, -7.409], [-0.01, 5.202, -7.342], [-0.01, 3.258, -7.245], [-4.766, 0.646, -6.456], [-1.617, 0.644, -6.435], [-4.744, 2.603, -6.442], [-1.617, 2.595, -6.408], [-4.777, 0.005, -4.614], [-4.772, 3.241, -4.598], [-1.6, 0.002, -4.605], [-1.6, 3.242, -4.577], [0.0, 2.599, -3.682], [0.0, 0.642, -3.682], [-3.188, 2.599, -3.682], [-3.188, 0.642, -3.682], [-3.188, 0.002, -1.841], [-3.188, 3.239, -1.841], [0.0, 0.002, -1.841], [0.0, 3.239, -1.841], [-4.783, 2.599, -0.92], [-4.783, 0.642, -0.92], [-1.594, 2.599, -0.92], [-1.594, 0.642, -0.92], [-1.594, 0.002, 0.92], [-1.594, 3.239, 0.92], [-4.783, 0.002, 0.92], [-4.783, 3.239, 0.92], [-3.188, 2.599, 1.841], [-3.188, 0.642, 1.841], [0.0, 2.599, 1.841], [0.0, 0.642, 1.841], [0.0, 0.002, 3.682], [0.0, 3.239, 3.682], [-3.188, 0.002, 3.682], [-3.188, 3.239, 3.682], [-1.602, 2.599, 4.628], [-1.578, 0.642, 4.59], [-4.789, 2.601, 4.6], [-4.784, 0.652, 4.561], [-4.77, 5.194, 6.365], [-1.548, 5.187, 6.414], [-4.848, 3.255, 6.453], [-1.638, 3.245, 6.526], [-3.152, 0.713, 7.144], [-6.325, 0.62, 7.33], [-3.288, 2.644, 7.414], [-0.048, 2.575, 7.431], [-3.231, 0.377, 8.976], [-6.046, 5.174, 9.127], [0.006, 2.904, 9.346], [-3.79, 2.502, 9.354], [-5.114, 2.478, 9.989], [-1.85, 5.03, 10.486], [-3.807, 4.15, 10.683], [-0.703, 1.64, 10.763], [-6.381, 4.066, 11.158], [-3.108, 1.629, 11.132], [-5.124, 0.77, 11.135], [-1.941, 3.432, 11.214], [-6.333, 0.691, 12.451], [-3.168, 3.308, 12.493], [-5.126, 2.484, 12.597], [-1.937, 5.081, 12.656], [-4.45, 5.07, 13.034], [-1.247, 2.48, 13.038], [-0.026, 4.266, 13.244], [-3.216, 1.661, 13.228], [-4.457, 1.577, 14.459], [-1.263, 4.176, 14.476], [-3.214, 3.349, 14.633], [-0.028, 0.754, 14.614], [-5.721, 3.342, 15.018], [-2.542, 0.741, 15.041], [-4.497, 5.124, 15.188], [-1.306, 2.525, 15.198], [-5.735, 5.04, 16.439], [-2.546, 2.439, 16.448], [-4.509, 1.622, 16.606], [-1.316, 4.227, 16.611], [-0.632, 1.625, 17.017], [-3.826, 4.218, 17.013], [-5.782, 3.404, 17.178], [-2.593, 0.805, 17.187], [-0.648, 3.325, 18.432], [-3.834, 0.723, 18.428], [-5.789, 5.108, 18.584], [-2.614, 2.506, 18.596], [-1.928, 5.087, 19.025], [-5.118, 2.497, 19.008], [-0.705, 1.682, 19.152], [-3.882, 4.277, 19.161]]}}, {"contact_face": "(111)", "contact_strains_percent": [3.1, -2.9], "area_angstrom2": 66.2, "formula": "B54Cr56Ga56N56", "electron_barrier_eV": 0.44, "hole_barrier_eV": 2.71, "interface_energy_J_per_m2": 3.03, "k_mesh": [4, 4, 1], "largest_force_eV_per_angstrom": 0.222, "relaxation_settled": true, "thickest_mixed_layer_angstrom": 0.0, "contact_atoms": 110, "contact_atoms_over_3.6_angstrom_from_the_semiconductors": 70, "structure_from_the_learned_potential": {"lattice_angstrom": [[6.377, 5.194, 0.0], [-6.377, 5.194, 0.0], [5.341, 0.015, 33.646]], "species": ["B", "B", "B", "B", "Cr", "Cr", "Cr", "Cr", "Cr", "Cr", "Cr", "Cr", "B", "B", "B", "B", "B", "B", "B", "Cr", "Cr", "Cr", "B", "Cr", "Cr", "Cr", "Cr", "Cr", "B", "B", "B", "N", "N", "Ga", "N", "N", "Ga", "Ga", "Ga", "Ga", "Ga", "N", "N", "Ga", "Ga", "N", "N", "N", "N", "N", "N", "Ga", "Ga", "Ga", "Ga", "Ga", "N", "Ga", "N", "Ga", "N", "Ga", "N", "Ga", "N", "Ga", "N", "Ga", "N", "Ga", "N", "Ga", "N", "Ga", "N", "Ga", "N", "Ga", "N", "Ga", "N", "Ga", "N", "Ga", "N", "Ga", "N", "Ga", "N", "Ga", "N", "Ga", "N", "Ga", "N", "Ga", "N", "Ga", "N", "Ga", "N", "Ga", "N", "Ga", "N", "Ga", "N", "Ga", "N", "Ga", "N", "Ga", "N", "Ga", "N", "Ga", "N", "Ga", "N", "Ga", "Ga", "Ga", "Ga", "N", "N", "N", "N", "N", "Ga", "N", "N", "N", "Ga", "Ga", "Ga", "Ga", "Ga", "Ga", "N", "N", "Ga", "N", "N", "B", "B", "B", "Cr", "Cr", "Cr", "Cr", "Cr", "B", "Cr", "Cr", "Cr", "B", "B", "B", "B", "B", "B", "Cr", "B", "Cr", "Cr", "Cr", "Cr", "Cr", "Cr", "Cr", "B", "B", "B", "B", "B", "B", "B", "B", "Cr", "Cr", "Cr", "Cr", "Cr", "Cr", "Cr", "Cr", "B", "B", "B", "B", "B", "B", "B", "B", "Cr", "Cr", "Cr", "Cr", "Cr", "Cr", "Cr", "Cr", "B", "B", "B", "B", "B", "B", "B", "B", "Cr", "Cr", "Cr", "Cr", "Cr", "Cr", "Cr", "Cr", "B", "B", "B", "B"], "cartesian_positions_angstrom": [[-0.449, 6.805, -13.24], [1.171, 2.91, -13.237], [-3.646, 4.212, -13.241], [4.348, 5.511, -13.122], [-2.32, 2.527, -13.093], [-3.893, 6.394, -13.063], [0.901, 5.088, -13.053], [-0.716, 8.985, -13.017], [-0.111, 1.209, -12.642], [1.499, 7.68, -12.646], [-1.693, 5.086, -12.654], [3.097, 3.808, -12.539], [-0.344, 3.387, -12.533], [-5.161, 4.694, -12.52], [-1.957, 7.293, -12.468], [2.824, 5.945, -12.394], [3.043, 7.266, -11.254], [-0.133, 4.549, -11.237], [-4.928, 5.923, -11.234], [-0.32, 6.782, -11.163], [1.278, 2.829, -11.149], [-3.524, 4.282, -11.119], [-1.721, 8.456, -11.067], [-1.383, 2.904, -10.875], [0.217, 9.408, -10.787], [-2.939, 6.655, -10.78], [4.363, 5.484, -10.734], [1.739, 5.626, -10.563], [1.558, 7.827, -10.501], [-0.037, 1.2, -10.366], [-1.268, 5.145, -9.887], [-2.681, 5.329, -9.462], [5.991, 5.392, -9.366], [2.915, 3.437, -9.327], [-0.075, 5.799, -9.187], [3.116, 5.493, -9.165], [3.43, 7.551, -9.101], [0.096, 3.077, -9.069], [0.035, 7.774, -8.977], [-3.15, 5.134, -7.55], [-0.058, 10.377, -7.456], [-3.187, 3.161, -7.36], [3.182, 3.267, -7.358], [0.005, 5.262, -7.256], [3.197, 5.205, -7.237], [-0.017, 8.421, -7.249], [0.026, 3.308, -7.225], [-4.767, 5.8, -6.619], [-1.651, 5.822, -6.464], [4.814, 5.852, -6.427], [1.599, 5.866, -6.396], [1.636, 2.559, -6.443], [-1.652, 7.772, -6.424], [-1.587, 2.601, -6.391], [1.614, 7.805, -6.38], [1.593, 5.175, -4.561], [1.6, 3.214, -4.615], [-1.608, 5.2, -4.591], [-1.597, 3.248, -4.588], [4.793, 5.187, -4.576], [-1.601, 8.427, -4.607], [-4.778, 5.214, -4.64], [1.599, 8.457, -4.588], [0.0, 2.599, -3.682], [0.0, 0.642, -3.682], [-3.188, 2.599, -3.682], [3.188, 5.836, -3.682], [3.188, 2.599, -3.682], [-3.188, 5.836, -3.682], [0.0, 7.792, -3.682], [0.0, 5.836, -3.682], [3.188, 5.196, -1.841], [3.188, 3.239, -1.841], [0.0, 5.196, -1.841], [0.0, 3.239, -1.841], [0.0, 0.002, -1.841], [0.0, 8.433, -1.841], [-3.188, 5.196, -1.841], [-3.188, 3.239, -1.841], [1.594, 2.599, -0.92], [-4.783, 5.836, -0.92], [-1.594, 2.599, -0.92], [4.783, 5.836, -0.92], [-1.594, 7.792, -0.92], [-1.594, 5.836, -0.92], [1.594, 7.792, -0.92], [1.594, 5.836, -0.92], [4.783, 5.196, 0.92], [-1.594, 8.433, 0.92], [1.594, 5.196, 0.92], [1.594, 3.239, 0.92], [-4.783, 5.196, 0.92], [1.594, 8.433, 0.92], [-1.594, 5.196, 0.92], [-1.594, 3.239, 0.92], [3.188, 2.599, 1.841], [-3.188, 5.836, 1.841], [0.0, 2.599, 1.841], [0.0, 0.642, 1.841], [0.0, 7.792, 1.841], [0.0, 5.836, 1.841], [-3.188, 2.599, 1.841], [3.188, 5.836, 1.841], [0.0, 0.002, 3.682], [0.0, 8.433, 3.682], [3.188, 5.196, 3.682], [3.188, 3.239, 3.682], [-3.188, 5.196, 3.682], [-3.188, 3.239, 3.682], [0.0, 5.196, 3.682], [0.0, 3.239, 3.682], [-1.581, 7.788, 4.582], [-1.584, 5.834, 4.6], [1.588, 2.594, 4.579], [-4.791, 5.824, 4.609], [1.593, 7.803, 4.633], [1.588, 5.852, 4.595], [-1.595, 2.605, 4.59], [4.782, 5.846, 4.584], [4.772, 5.204, 6.383], [-4.804, 5.149, 6.416], [1.562, 5.225, 6.405], [-1.548, 5.173, 6.413], [1.58, 3.268, 6.432], [-1.583, 3.231, 6.449], [-1.552, 8.452, 6.441], [1.588, 8.406, 6.586], [-3.183, 5.863, 7.175], [-3.178, 7.826, 7.218], [3.169, 5.832, 7.293], [-0.005, 0.658, 7.314], [-0.006, 5.822, 7.411], [0.009, 2.633, 7.383], [-3.126, 2.626, 7.466], [-0.04, 7.78, 7.505], [-3.184, 5.81, 9.008], [3.075, 5.213, 9.084], [6.037, 5.404, 9.092], [3.29, 2.801, 9.2], [0.074, 3.214, 9.211], [0.265, 5.143, 9.263], [-2.783, 3.064, 9.343], [-0.45, 8.408, 9.392], [-1.866, 8.576, 9.909], [3.238, 7.29, 10.373], [-4.739, 5.881, 10.499], [1.452, 2.922, 10.561], [-1.143, 3.016, 10.694], [-3.383, 4.274, 10.787], [-0.222, 7.049, 10.799], [4.545, 5.633, 10.905], [-1.467, 5.258, 11.079], [-2.857, 6.951, 11.133], [0.378, 9.411, 11.163], [1.912, 5.685, 11.164], [0.14, 1.26, 11.158], [1.763, 7.778, 11.236], [3.318, 3.969, 11.274], [0.365, 2.564, 12.375], [-1.234, 6.42, 12.465], [-4.387, 3.816, 12.534], [0.092, 4.708, 12.543], [3.532, 5.131, 12.562], [-4.685, 6.03, 12.632], [-1.49, 8.63, 12.643], [3.299, 7.307, 12.668], [-2.465, 4.724, 13.025], [2.285, 3.42, 13.059], [0.705, 7.317, 13.074], [-0.855, 0.8, 13.074], [-1.151, 3.003, 13.124], [-2.739, 6.903, 13.231], [0.471, 9.497, 13.258], [2.015, 5.604, 13.254], [-2.477, 8.156, 14.463], [-5.648, 5.562, 14.487], [2.305, 6.858, 14.482], [-0.876, 4.251, 14.424], [0.433, 2.545, 14.588], [3.628, 5.137, 14.656], [-1.149, 6.426, 14.628], [-4.334, 3.842, 14.658], [-0.546, 9.04, 15.052], [-3.724, 6.436, 15.052], [-2.126, 2.546, 15.027], [1.036, 5.139, 15.047], [2.37, 3.425, 15.196], [-0.806, 0.832, 15.212], [0.78, 7.323, 15.214], [-2.399, 4.72, 15.193], [2.63, 4.674, 16.457], [-0.548, 2.086, 16.45], [1.043, 8.572, 16.468], [-2.144, 5.971, 16.462], [-0.824, 4.26, 16.602], [2.37, 6.857, 16.615], [-2.416, 8.154, 16.605], [-5.601, 5.561, 16.622], [4.575, 5.568, 17.042], [1.381, 2.965, 17.024], [-3.394, 4.267, 17.049], [-0.213, 6.865, 17.039], [1.114, 5.148, 17.186], [-2.074, 2.556, 17.186], [-0.474, 9.046, 17.195], [-3.67, 6.44, 17.194], [1.375, 6.397, 18.44], [-1.82, 3.807, 18.458], [-0.211, 10.295, 18.454], [-3.412, 7.695, 18.429], [-2.092, 5.982, 18.621], [1.12, 8.581, 18.61], [2.704, 4.683, 18.596], [-0.492, 2.092, 18.592], [3.305, 7.298, 19.018], [0.116, 4.684, 18.999], [-4.65, 5.982, 19.054], [-1.469, 8.584, 19.001], [-0.151, 6.863, 19.178], [-3.342, 4.277, 19.226], [4.634, 5.566, 19.18], [1.434, 2.969, 19.157]]}, "structure_relaxed_in_r2scan": {"lattice_angstrom": [[6.377, 5.194, 0.0], [-6.377, 5.194, 0.0], [5.326, 0.012, 33.666]], "species": ["B", "B", "B", "B", "Cr", "Cr", "Cr", "Cr", "Cr", "Cr", "Cr", "Cr", "B", "B", "B", "B", "B", "B", "B", "Cr", "Cr", "Cr", "B", "Cr", "Cr", "Cr", "Cr", "Cr", "B", "B", "B", "N", "N", "Ga", "N", "N", "Ga", "Ga", "Ga", "Ga", "Ga", "N", "N", "Ga", "Ga", "N", "N", "N", "N", "N", "N", "Ga", "Ga", "Ga", "Ga", "Ga", "N", "Ga", "N", "Ga", "N", "Ga", "N", "Ga", "N", "Ga", "N", "Ga", "N", "Ga", "N", "Ga", "N", "Ga", "N", "Ga", "N", "Ga", "N", "Ga", "N", "Ga", "N", "Ga", "N", "Ga", "N", "Ga", "N", "Ga", "N", "Ga", "N", "Ga", "N", "Ga", "N", "Ga", "N", "Ga", "N", "Ga", "N", "Ga", "N", "Ga", "N", "Ga", "N", "Ga", "N", "Ga", "N", "Ga", "N", "Ga", "N", "Ga", "N", "Ga", "Ga", "Ga", "Ga", "N", "N", "N", "N", "N", "Ga", "N", "N", "N", "Ga", "Ga", "Ga", "Ga", "Ga", "Ga", "N", "N", "Ga", "N", "N", "B", "B", "B", "Cr", "Cr", "Cr", "Cr", "Cr", "B", "Cr", "Cr", "Cr", "B", "B", "B", "B", "B", "B", "Cr", "B", "Cr", "Cr", "Cr", "Cr", "Cr", "Cr", "Cr", "B", "B", "B", "B", "B", "B", "B", "B", "Cr", "Cr", "Cr", "Cr", "Cr", "Cr", "Cr", "Cr", "B", "B", "B", "B", "B", "B", "B", "B", "Cr", "Cr", "Cr", "Cr", "Cr", "Cr", "Cr", "Cr", "B", "B", "B", "B", "B", "B", "B", "B", "Cr", "Cr", "Cr", "Cr", "Cr", "Cr", "Cr", "Cr", "B", "B", "B", "B"], "cartesian_positions_angstrom": [[-0.445, 6.796, -13.242], [1.18, 2.914, -13.235], [-3.641, 4.212, -13.255], [4.351, 5.496, -13.129], [-2.317, 2.507, -13.095], [-3.88, 6.383, -13.056], [0.9, 5.09, -13.074], [-0.7, 8.954, -13.034], [-0.109, 1.195, -12.649], [1.505, 7.685, -12.647], [-1.693, 5.066, -12.673], [3.108, 3.81, -12.55], [-0.33, 3.387, -12.53], [-5.159, 4.684, -12.523], [-1.955, 7.284, -12.46], [2.832, 5.933, -12.384], [3.056, 7.264, -11.244], [-0.134, 4.568, -11.244], [-4.931, 5.885, -11.236], [-0.321, 6.776, -11.183], [1.296, 2.783, -11.154], [-3.512, 4.273, -11.148], [-1.732, 8.443, -11.058], [-1.379, 2.904, -10.889], [0.216, 9.379, -10.792], [-2.985, 6.7, -10.779], [4.35, 5.48, -10.685], [1.746, 5.655, -10.542], [1.578, 7.832, -10.485], [-0.018, 1.18, -10.35], [-1.266, 5.138, -9.882], [-2.684, 5.323, -9.474], [5.997, 5.405, -9.345], [2.957, 3.382, -9.336], [-0.093, 5.804, -9.145], [3.129, 5.454, -9.174], [3.455, 7.642, -9.112], [0.102, 3.107, -9.092], [0.012, 7.776, -8.994], [-3.144, 5.151, -7.555], [-0.056, 10.378, -7.453], [-3.186, 3.181, -7.339], [3.183, 3.286, -7.323], [0.003, 5.27, -7.26], [3.194, 5.216, -7.251], [-0.023, 8.431, -7.238], [0.03, 3.319, -7.22], [-4.767, 5.81, -6.594], [-1.65, 5.832, -6.446], [4.811, 5.864, -6.421], [1.598, 5.878, -6.388], [1.633, 2.574, -6.447], [-1.651, 7.781, -6.42], [-1.578, 2.612, -6.402], [1.607, 7.816, -6.389], [1.594, 5.178, -4.575], [1.599, 3.219, -4.595], [-1.61, 5.198, -4.6], [-1.596, 3.248, -4.577], [4.792, 5.192, -4.591], [-1.6, 8.433, -4.586], [-4.777, 5.214, -4.656], [1.599, 8.459, -4.576], [0.0, 2.599, -3.682], [0.0, 0.642, -3.682], [-3.188, 2.599, -3.682], [3.188, 5.836, -3.682], [3.188, 2.599, -3.682], [-3.188, 5.836, -3.682], [0.0, 7.792, -3.682], [0.0, 5.836, -3.682], [3.188, 5.196, -1.841], [3.188, 3.239, -1.841], [0.0, 5.196, -1.841], [0.0, 3.239, -1.841], [0.0, 0.002, -1.841], [0.0, 8.433, -1.841], [-3.188, 5.196, -1.841], [-3.188, 3.239, -1.841], [1.594, 2.599, -0.92], [-4.783, 5.836, -0.92], [-1.594, 2.599, -0.92], [4.783, 5.836, -0.92], [-1.594, 7.792, -0.92], [-1.594, 5.836, -0.92], [1.594, 7.792, -0.92], [1.594, 5.836, -0.92], [4.783, 5.196, 0.92], [-1.594, 8.433, 0.92], [1.594, 5.196, 0.92], [1.594, 3.239, 0.92], [-4.783, 5.196, 0.92], [1.594, 8.433, 0.92], [-1.594, 5.196, 0.92], [-1.594, 3.239, 0.92], [3.188, 2.599, 1.841], [-3.188, 5.836, 1.841], [0.0, 2.599, 1.841], [0.0, 0.642, 1.841], [0.0, 7.792, 1.841], [0.0, 5.836, 1.841], [-3.188, 2.599, 1.841], [3.188, 5.836, 1.841], [0.0, 0.002, 3.682], [0.0, 8.433, 3.682], [3.188, 5.196, 3.682], [3.188, 3.239, 3.682], [-3.188, 5.196, 3.682], [-3.188, 3.239, 3.682], [0.0, 5.196, 3.682], [0.0, 3.239, 3.682], [-1.58, 7.788, 4.593], [-1.584, 5.837, 4.583], [1.587, 2.591, 4.589], [-4.79, 5.823, 4.594], [1.592, 7.802, 4.649], [1.589, 5.853, 4.579], [-1.596, 2.601, 4.599], [4.782, 5.844, 4.576], [4.779, 5.207, 6.397], [-4.799, 5.155, 6.427], [1.56, 5.23, 6.41], [-1.549, 5.177, 6.415], [1.583, 3.272, 6.415], [-1.586, 3.235, 6.434], [-1.55, 8.455, 6.428], [1.587, 8.408, 6.57], [-3.178, 5.869, 7.167], [-3.178, 7.827, 7.22], [3.172, 5.83, 7.284], [0.002, 0.671, 7.3], [-0.005, 5.824, 7.391], [0.009, 2.635, 7.372], [-3.127, 2.617, 7.462], [-0.045, 7.779, 7.519], [-3.171, 5.823, 9.024], [3.055, 5.223, 9.101], [6.055, 5.423, 9.112], [3.296, 2.793, 9.169], [0.071, 3.202, 9.194], [0.23, 5.155, 9.302], [-2.801, 3.048, 9.324], [-0.458, 8.408, 9.39], [-1.884, 8.598, 9.883], [3.227, 7.305, 10.362], [-4.758, 5.883, 10.479], [1.443, 2.887, 10.551], [-1.136, 3.026, 10.667], [-3.39, 4.305, 10.778], [-0.193, 7.021, 10.794], [4.549, 5.622, 10.911], [-1.451, 5.271, 11.056], [-2.857, 6.965, 11.157], [0.366, 9.42, 11.188], [1.898, 5.722, 11.167], [0.13, 1.254, 11.156], [1.765, 7.809, 11.241], [3.324, 3.951, 11.277], [0.353, 2.569, 12.367], [-1.233, 6.428, 12.455], [-4.388, 3.823, 12.53], [0.084, 4.705, 12.548], [3.522, 5.124, 12.552], [-4.69, 6.022, 12.628], [-1.488, 8.647, 12.676], [3.305, 7.312, 12.665], [-2.482, 4.757, 13.03], [2.291, 3.412, 13.076], [0.698, 7.321, 13.058], [-0.856, 0.81, 13.074], [-1.155, 3.016, 13.125], [-2.741, 6.909, 13.236], [0.468, 9.495, 13.268], [2.012, 5.597, 13.246], [-2.478, 8.154, 14.483], [-5.653, 5.564, 14.496], [2.294, 6.852, 14.478], [-0.889, 4.251, 14.429], [0.421, 2.549, 14.597], [3.615, 5.142, 14.655], [-1.152, 6.431, 14.627], [-4.334, 3.834, 14.659], [-0.552, 9.051, 15.052], [-3.729, 6.436, 15.054], [-2.137, 2.547, 15.036], [1.035, 5.132, 15.039], [2.369, 3.421, 15.204], [-0.81, 0.836, 15.222], [0.774, 7.323, 15.221], [-2.401, 4.724, 15.205], [2.623, 4.668, 16.466], [-0.562, 2.087, 16.457], [1.036, 8.571, 16.474], [-2.146, 5.967, 16.465], [-0.828, 4.256, 16.616], [2.364, 6.847, 16.62], [-2.421, 8.15, 16.624], [-5.61, 5.561, 16.647], [4.568, 5.568, 17.04], [1.377, 2.961, 17.019], [-3.405, 4.268, 17.052], [-0.221, 6.868, 17.051], [1.106, 5.144, 17.195], [-2.086, 2.555, 17.199], [-0.48, 9.048, 17.203], [-3.67, 6.436, 17.204], [1.367, 6.393, 18.449], [-1.832, 3.798, 18.459], [-0.225, 10.294, 18.464], [-3.422, 7.689, 18.438], [-2.096, 5.978, 18.628], [1.108, 8.585, 18.632], [2.693, 4.67, 18.616], [-0.504, 2.086, 18.609], [3.296, 7.283, 19.035], [0.101, 4.685, 19.014], [-4.652, 5.973, 19.063], [-1.47, 8.57, 19.016], [-0.152, 6.864, 19.196], [-3.344, 4.271, 19.235], [4.622, 5.56, 19.184], [1.424, 2.962, 19.168]]}}], "notes_on_the_results": {"notes": ["at electron barriers under 0.29 eV the Fermi level is inside r²SCAN's own conduction band, whose electrons may hold the barrier up", "the search could add or remove atoms at the chemical potentials given, as if from a reservoir, and the interface energy includes what that gained; had the two crystals been their only source, with pure elements left over, the same cells would give 3.16 J/m², or less if those elements reacted in turn"]}, "run_times": ["structure search with the learned potential PET-MAD, 8 runs (118 to 237 atoms): 446 to 1,527 s each on 16 vCPUs (AMD EPYC, Intel Xeon).", "r²SCAN relaxation in our DFT code, 3 runs (118 to 224 atoms): 253 to 489 s each on 16 vCPUs (AMD EPYC, Intel Xeon).", "r²SCAN single point in our DFT code (224 atoms): 1,294 s on 16 vCPUs (AMD EPYC).", "r²SCAN single point in our DFT code, 2 runs (118 to 222 atoms): 108 to 611 s each on 16 vCPUs (AMD EPYC, Intel Xeon)."]}